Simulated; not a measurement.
{"formula": "La2Ni4InGa", "space_group": "P-3m1", "property": "electric field gradients and quadrupole couplings", "method": {"name": "r²SCAN", "program": "our DFT code", "known_error": "In our tests on 74 crystals, 83 quadrupole couplings of various elements lay typically 10% from the measured ones, and within 25% four times in five, though small ones can be far off."}, "notes": ["The gradients are for atoms at rest. Vzz is the tensor's principal value of largest size. A coupling is the size of eQVzz/h, for the isotope's tabulated quadrupole moment Q (Stone, IAEA, INDC(NDS)-0833, 2021). A site's number counts its element's sites in the structure's order.", "Spin–orbit coupling is left out, which can move the gradients at and beside In. In our tests it moved some heavy elements' by next to nothing, and Bi's in Bi₂Se₃ by over half."], "caution": "Some of these results are doubtful; see the notes after them.", "values": {"sites": {"La": {"Vzz_1e21_V_per_m2": -6.29, "asymmetry": 0.0, "isotope": "139La", "quadrupole_coupling_size_MHz": 31.3, "highest_NQR_line_MHz": 6.71}, "Ni1": {"Vzz_1e21_V_per_m2": 6.29, "asymmetry": 0.0, "isotope": "61Ni", "quadrupole_coupling_size_MHz": 24.7, "highest_NQR_line_MHz": 12.3}, "Ni2": {"Vzz_1e21_V_per_m2": 4.48, "asymmetry": 0.0, "isotope": "61Ni", "quadrupole_coupling_size_MHz": 17.5, "highest_NQR_line_MHz": 8.77}, "In": {"Vzz_1e21_V_per_m2": 20.0, "asymmetry": 0.0, "isotope": "115In", "quadrupole_coupling_size_MHz": 374, "highest_NQR_line_MHz": 62.3}, "Ga": {"Vzz_1e21_V_per_m2": 11.2, "asymmetry": 0.0, "Vzz_axis": "along c", "isotope": "69Ga", "quadrupole_coupling_size_MHz": 46.3, "highest_NQR_line_MHz": 23.2}}}, "structure": {"cell": {"a": 4.321, "c": 9.49}, "sites": [["La", "2d", "1/3", "2/3", 0.255], ["Ni", "2d", "1/3", "2/3", 0.5402], ["Ni", "2d", "1/3", "2/3", 0.9508], ["In", "1a", 0, 0, 0], ["Ga", "1b", 0, 0, 0.5]], "relaxed_in": "r²SCAN", "starting_structure": "a calculated one from the Open Quantum Materials Database"}, "ground_state": {"method": "r²SCAN", "program": "our DFT code", "energy_above_hull_meV_per_atom": 72, "magnetic_order": "none"}, "notes_on_the_results": {"notes": ["By Löwdin's projections, Ga's p orbital along the axis of Vzz holds 0.73 electrons, and the two across it 0.94 each on average. These counts move charge from anions to cations, so they compare only between sites with like neighbours, and to about 0.03 electron. In our tests such counts followed large changes of a gradient, but not always those of about 10%.", "The gradient at Ni1 and Ni2 is less sure than the known error says. In our repeats of gradients over 0.3 × 10²¹ V/m² that passed our other checks, our DFT code's and VASP's sizes differed by over a quarter at 17 of 48 sites of Ni and 12 of 44 of Ir, against 4% of all others.", "At La, Ni1, Ni2 and In, a coarser mesh of k-points may change the gradient by up to a quarter, or by 0.04 × 10²¹ V/m² where it is small."]}, "run_times": {"this_property": ["Our DFT code, r²SCAN single point with electric field gradients, 2 runs (8 atoms): 14 s (1,575 k-points) and 24 s (3,087 k-points) on 16 vCPUs (AMD EPYC).", "Our DFT code, r²SCAN single point (8 atoms, 576 k-points): 26 s on 4 vCPUs (AMD EPYC).", "Together these used 12 vCPU-minutes."]}}